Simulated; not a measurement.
{"formula": "RbCoCr2O8", "space_group": "P-1", "property": "refractive index and optical absorption", "method": {"name": "r²SCAN+U by independent particles, moved to HSE06's gap, without excitons, local fields, phonons or spin–orbit coupling", "program": "dft"}, "notes": ["The onsets share the error of HSE06's gap. In our tests on eight compounds of Cr, Fe, Co or Ni without moments, HSE06's gap was always wider than the measured one, by 0.5 to 2.3 eV, about as much as it lay above plain r²SCAN's.", "Coordinates of k are in the reciprocal axes of the conventional cell.", "The remaining notes are on the crystal's structure and ground state.", "In a compound of low-spin Fe, Co or Ni without moments, the gap in r²SCAN+U can be too wide as well as too narrow."], "caution": "Some of these results are doubtful; see the notes after them.", "structure": {"cell": {"a": 4.848, "b": 5.136, "c": 8.354, "alpha": 71.2, "beta": 77.2, "gamma": 62.82}, "sites": [["Rb", "1a", 0, 0, 0], ["Co", "1h", 0.5, 0.5, 0.5], ["Cr", "2i", 0.1708, 0.2284, 0.3133], ["O", "2i", 0.212, 0.559, 0.693], ["O", "2i", 0.2345, 0.8647, 0.3619], ["O", "2i", 0.3063, 0.2985, 0.4496], ["O", "2i", 0.3252, 0.3143, 0.1253]], "relaxed_in": "r²SCAN+U (U = 2.3 eV on Co and 1 eV on Cr)", "starting_structure": "a calculated one from the Open Quantum Materials Database"}, "values": {"refractive_index_at_long_wavelengths": 2.16, "electronic_permittivity": 4.65, "refractive_index_at_589_nm": 2.28, "refractive_index_at_589_nm_by_polarisation": {"at 34° from c": 2.22, "at 8° from a": 2.28, "at 34° from b": 2.33}, "birefringence_at_long_wavelengths": 0.07, "birefringence_at_589_nm": 0.105, "abbe_number": 12, "onset_of_direct_absorption_at_1_per_μm_eV": 3.23, "onset_above_band_gap_eV": 0.19, "onset_of_direct_absorption_at_10_per_μm_eV": 3.52, "direct_absorption_at_589_nm_per_μm": 0, "efficiency_of_an_ideal_solar_cell_0.5_μm_thick_by_direct_absorption_percent": 2.3}, "ground_state": {"method": "r²SCAN+U", "program": "dft", "energy_above_hull_meV_per_atom": 37, "magnetic_order": "none"}, "notes_on_the_results": {"notes": ["The shift to HSE06's gap, of 1.16 eV, is probably set by d or f levels. It would then be false for the other transitions, and this spectrum far from the real one.", "Every transition is moved up by 1.16 eV, which makes the least direct gap 3.15 eV, as in HSE06. The band gap in HSE06 is 3.04 eV, and without phonons nothing is absorbed between the two.", "The transition across r²SCAN+U's least direct gap, at the zone-boundary point k = (0.5, 0, 0.5), is forbidden or nearly so: its Kane energy 2|p|²/m is under 0.01 eV. No transition at that point up to 3.0 eV higher has a mean Kane energy of 1 eV.", "Some polarisation reaches 1 per μm at 3.21 eV, and at 3.68 eV all of them do, a spread of 0.47 eV. The first polarisation lies at 14° from a and the last at 30° from c, 82° apart.", "Up to 10 eV, the mean ε₂, smoothed by 0.1 eV, has peaks of 6.0 at 4.3 eV, 5.2 at 6.5 eV and 3.7 at 8.7 eV.", "Sunlight (AM1.5G) offers 1.6 mA/cm² above the band gap of 3.04 eV, of which a film 500 nm thick on a mirror, with no reflection at its front, absorbs 0.9 by direct transitions. With only the radiative loss of a perfect absorber with that gap, a film's efficiency would be 2.3%.", "If this gap lies between the filled and the empty d levels of Co, HSE06 may overstate it, since in pyrite it sets such levels over 1 eV farther apart than GW does (Zhang and Jiang, 2021, Front. Chem. 9, 747972). The onsets would then be too high, and the index too low."], "on_the_method": {"known_error": "In our test on pyrite, in which so large a shift was set by d levels, this method put the edge of absorption over 1 eV too high."}}, "run_times": {"this_property": ["HSE06 single point with band energies (12 atoms, 75 k-points, bands at 8 k-points): 42 s on 16 vCPUs (Intel Xeon).", "r²SCAN+U single point with independent-particle optics (12 atoms, 224 k-points, 104 bands, k·p interpolation between the k-points): 22 s on 16 vCPUs (AMD EPYC).", "r²SCAN+U single point with independent-particle optics (12 atoms, 224 k-points, 1 k-point for the optics, 33 empty bands): 14 s on 16 vCPUs (AMD EPYC).", "Together these used 21 vCPU-minutes."]}}